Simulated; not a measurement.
{"formula": "CdGeAsP", "space_group": "Cc", "property": "piezoelectric response", "method": {"name": "r²SCAN, from the Berry phases and stresses of strained cells, the Born charges and the vibrations at Γ, at 0 K", "program": "dft", "known_error": "In our tests of r²SCAN on three crystals like wurtzite, d₃₃ was 2 to 20% from the measured one, and a soft crystal's coefficients, or those whose electrons' and atoms' parts largely cancel, can be much further off."}, "notes": ["The coefficients are the independent ones of one domain, in Voigt's notation, with x along a and y in the plane of a and b. e is for a held strain, and d for a free crystal."], "caution": "Some of these results are doubtful; see the notes after them.", "structure": {"cell": {"a": 8.302, "b": 8.304, "c": 6.871, "beta": 126.49}, "sites": [["Cd", "4a", 0, 0.1343, 0], ["Ge", "4a", 0.0128, 0.3795, 0.5005], ["As", "4a", 0.1481, 0.1378, 0.7493], ["P", "4a", 0.1182, 0.3931, 0.2513]], "relaxed_in": "r²SCAN", "starting_structure": "a calculated one from the Open Quantum Materials Database"}, "values": {"largest_longitudinal_e_C_per_m2": 0.08, "largest_longitudinal_d_pC_per_N": 0.8, "largest_shear_d_pC_per_N": 3.1, "size_of_hydrostatic_d_pC_per_N": 0.5, "largest_longitudinal_g_mV_m_per_N": 5.9, "largest_thickness_coupling_k2_percent": 0.0, "largest_shear_thickness_coupling_k2_percent": 0.2, "largest_clamped_film_e31f_C_per_m2": 0.17, "largest_harvesting_figure_GPa": 0.2, "e_C_per_m2": {"e11": -0.07, "e12": -0.01, "e13": -0.01, "e15": -0.09, "e24": 0.1, "e26": 0.04, "e31": 0.14, "e32": -0.13, "e33": 0.0, "e35": 0.0}, "d_pC_per_N": {"d11": -0.7, "d12": 0.0, "d13": 0.3, "d15": -2.0, "d24": 2.2, "d26": 1.5, "d31": 1.5, "d32": -1.5, "d33": 0.0, "d35": 0.1}, "elastic_constants_GPa": {"C11": 120, "C12": 32.1, "C13": 53.2, "C22": 120, "C23": 53.5, "C33": 90.1, "C44": 47.2, "C55": 47.1, "C66": 26.2, "C15": -1.0, "C25": 1.1, "C35": -1.0, "C46": -0.3}}, "ground_state": {"method": "r²SCAN", "program": "dft", "energy_above_hull_meV_per_atom": 3, "magnetic_order": "none"}, "notes_on_the_results": {"notes": ["The longitudinal e is largest in size along (x, y, z) = (0.97, 0.00, 0.23), at −0.08 C/m². Of that, +0.36 comes from the electrons with the atoms held, and −0.44 from the atoms' shifts.", "A plate's most nearly longitudinal thickness vibration has a coupling k² of under 0.1%, however the plate is cut. A shear thickness vibration's k² is up to 0.2%, with the normal along (x, y, z) = (−0.91, 0.00, 0.41). Its motion is along (x, y, z) = (0.46, 0.00, 0.89), with an e of 0.10 C/m² in size and a stiffness at zero field of 35.0 GPa. The static permittivity along that normal is 14.8.", "In a film that its substrate holds in the plane, the transverse coefficient e₃₁,f, which is the charge on its faces for a stretch in the plane, is up to 0.17 C/m² in size, with the film's normal along (x, y, z) = (−0.47, 0.00, 0.88). With that normal, e₃₁,f is +0.17 C/m² for a stretch along (x, y, z) = (0.88, 0.00, 0.47), against −0.09 for one across that. Of the +0.17, +0.28 comes from the electrons with the atoms held, and −0.11 from the atoms' shifts, to which the vibration at 286 cm⁻¹ (85% P and 12% Cd, by kinetic energy) gives −0.15. The harvesting figure e₃₁,f²/ε is up to 0.2 GPa, with the normal along (x, y, z) = (−0.47, 0.00, 0.88), where the film's relative permittivity is 14.9.", "In size, the largest longitudinal d is 0.8 pC/N, along (x, y, z) = (0.99, 0.00, 0.15). The largest voltage coefficient g of a plate with electrodes on its faces, which is d over the free crystal's permittivity, both along its normal, is 5.9 mV m/N, along (x, y, z) = (0.99, 0.00, 0.15). The largest shear coefficient of any cut is 3.1 pC/N in size, with the field along (x, y, z) = (−0.25, 0.00, 0.97), and the shear in the plane normal to the field. The hydrostatic coefficient, which is the polarisation that an equal pressure on all sides gives, is 0.5 pC/N in size.", "The electrons' and the atoms' parts largely cancel, so e and the figures that follow from it are rough.", "The remaining notes are on the crystal's structure and ground state.", "At its size, the gap in r²SCAN is typically 20 to 40% too narrow, by our tests, and can be under half the real one."]}, "run_times": {"this_property": ["r²SCAN DFPT Γ-point phonons, permittivity and Born charges with their ground state (8 atoms, 200 k-points, further k-points of its own for the field's response): 4.7 min on 16 vCPUs (AMD EPYC).", "r²SCAN single point with Berry-phase polarisation, 9 runs (8 atoms, 448 k-points): 37 to 62 s each on 16 vCPUs (AMD EPYC), summing to 7.4 min.", "Together these used 3.2 vCPU-hours."]}}